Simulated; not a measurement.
{"formula": "NbRuRhPt", "space_group": "Pmmm", "property": "plasma frequency and Fermi velocity", "method": {"name": "r²SCAN", "program": "The DFT code and BoltzTraP2 26.3.1", "known_error": "In our tests on 28 metals, its plasma frequencies missed the measured ones by 13% in the median and were mostly too high, most of all in the magnets Fe and FeSn, at 1.7 and 2.6 times the measured."}, "notes": ["BoltzTraP2 interpolated the bands from 546 irreducible k-points. The sums over the Fermi surface are at 300 K, without spin–orbit coupling. The plasma frequency is Drude's, unscreened. All electrons are taken to have one mean free path λ, which isn't calculated. Correlations that make electrons heavier are left out."], "structure": {"cell": {"a": 3.815, "b": 3.884, "c": 3.986}, "sites": [["Nb", "1a", 0, 0, 0], ["Ru", "1f", 0.5, 0.5, 0], ["Rh", "1d", 0.5, 0, 0.5], ["Pt", "1g", 0, 0.5, 0.5]], "relaxed_in": "r²SCAN", "starting_structure": "a calculated one from the Alexandria database"}, "values": {"plasma_frequency_eV": 5.51, "rms_fermi_velocity_1e5_m_per_s": 6.17, "resistivity_times_mean_free_path_1e-16_ohm_m2": 10.5, "lowest_plasma_frequency_eV": 5.09, "highest_plasma_frequency_eV": 6.11, "resistivity_times_mean_free_path_along_best_axis_1e-16_ohm_m2": 8.6, "resistivity_times_mean_free_path_along_worst_axis_1e-16_ohm_m2": 12.2}, "ground_state": {"method": "r²SCAN", "program": "dft", "energy_above_hull_meV_per_atom": 0, "magnetic_order": "none"}, "notes_on_the_results": {"notes": ["The plasma frequency is 6.11 eV along c, 5.28 along b and 5.09 along a, with a root mean square of 5.51. On their own k-mesh, these sums have 0.45 states per eV and atom at the Fermi level.", "The resistivity times λ is 8.60 × 10⁻¹⁶ Ω m² along c, 11.5 along b and 12.2 along a, with a harmonic mean of 10.5."]}, "run_times": {"this_property": ["r²SCAN single point with band energies, 3 runs (4 atoms, 686 k-points): from 12 s (bands at 219 k-points) to 16 s (bands at 320 k-points) on 4 vCPUs (AMD EPYC), summing to 42 s.", "BoltzTraP2, band interpolation and Boltzmann transport, 2 runs (4 atoms, 6 bands): 8 s (219 irreducible k-points) and 10 s (546 irreducible k-points) on 4 vCPUs (AMD EPYC).", "Together these used 4.0 vCPU-minutes."]}}